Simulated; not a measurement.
{"material": "amorphous SiO₂/largely crystalline HfO₂ with an oxide layer of 75% Al and 25% B", "family": "dipole layers between amorphous silica and largely crystalline hafnia", "design": {"dopant": "Al", "codopant": "B", "share": 25}, "added_cations_1e14_per_cm2": {"Al": 5.44, "B": 1.81}, "method": "Learned potentials made this structure. NEP89 quenched the two films, and PET-MAD relaxed them, and then, with every mass set to 25 u, melted the middle of the stack at 5000 K, held it at 3200 K for 4.5 ps, cooled it to 1400 K in 9 ps and then to 100 K, and relaxed it. r²SCAN at 500 eV (PAW, Γ point, dipole correction) then relaxed it for up to 12 steps, towards 0.12 eV/Å. Atoms tagged 0 stayed where the potentials put them, and those tagged 2 moved as one body. The undoped stacks' and crystalline oxides' values were calculated beforehand in the DFT code, with the same PAW files. A threshold shift is the vacuum step of a blank, which is the same stack with a layer of HfO₂, less this stack's.", "check_against_measurements": "This method missed its check: for six elements, differences between mean shifts were 0.32 V off, where 0.25 was allowed and predicting no change gives 0.44. That supports a large change's direction, and not its size. The other quantities are unchecked. Measured with Al alone, in other stacks: +40 mV for each 10¹⁴/cm² (Suarez-Segovia et al., IEEE Electron Device Letters), and +0.12 V for 0.56 nm of its oxide (Zheng et al., IEEE Transactions on Electron Devices, 2022). No measured shift was compared for B.", "limits": "There is no silicon channel, gate metal or fixed charge, and the layer was put at the interface by hand. The potentials have no explicit long-range electrostatics. PET-MAD's energies favour large dipoles more than r²SCAN's do, so it probably exaggerates differences between layers. The slab's free faces can set its gap. The melt's height is fixed by an assumed volume for each oxide, which the added thickness mostly repeats.", "note": "This is one small glass. Its step scatters from glass to glass by 0.6 to 1.2 V, depending on the layer, so only the mean of many is a prediction. A state's shares are as the DFT code divides it among the atoms, and another division would give other shares.", "zero_of_the_shifts": "The blank only adds HfO₂ to HfO₂, which should shift nothing, yet its vacuum step lies 0.26 ± 0.05 V from that of the stack with no layer, for an unknown cause. So the zero of these shifts is unsure by about that much, and those from the blank were mostly more negative than the measured ones.", "threshold_shift_of_all_cells_V": {"mean": 0.13, "standard_error": 0.077, "cells": 128, "mean_from_the_stack_with_no_layer": 0.394}, "r2SCAN": {"vacuum_step_hafnia_less_silica_eV": 0.926, "slab_gap_eV": 2.368, "highest_filled_state_shares": {"Si": 0.0, "O": 0.94, "Hf": 0.05, "Al": 0.01, "B": 0.0}, "lowest_empty_state_shares": {"Si": 0.46, "O": 0.53, "Hf": 0.0, "Al": 0.0, "B": 0.0}, "threshold_shift_V": -2.331, "largest_force_left_eV_per_angstrom": 0.082, "dopants": {"Al": {"effective_coordination_number": 4.14, "oxygen_bond_angstrom": 1.778, "share_of_its_oxygens_on_Si": 0.48, "share_of_its_oxygens_on_Hf": 0.6}, "B": {"effective_coordination_number": 2.94, "oxygen_bond_angstrom": 1.363, "share_of_its_oxygens_on_Si": 0.67, "share_of_its_oxygens_on_Hf": 0.17}}, "Si_O_Si_bridges": 38, "oxygens_on_one_Si": 18, "O_O_bonds": 0}, "structure_from_the_learned_potentials": {"cell_angstrom": [10.5, 10.5, 28.0], "elements": "Si O Si O O Si Si O Si O O O O Si O Si O O O O Si O Si O O Si Si Si O O O O Si O O Si O O O Si O O O Si O Si O O O O O O O Si Si O O O O O O O Si Si Si O Si O O Si O O O Hf O O O Hf Hf O Hf O O O O O O O O O O Hf O O O Hf O O O Hf O O O O O Hf O O O Hf O Hf O Hf Hf O Hf O O O O O Hf Hf O Hf Hf O O O Hf O Hf Hf O O Hf O O O Hf O Hf Hf O O Al O O Al O Al O Al O Al O B O Al O B O O", "tags": "00001100011011111111101000011110101011010100110101001100111000000000110012211121221212212221111111212211222122122122121112221111221221122122211111111111111111111111", "positions_angstrom": [[4.75, 7.036, 8.483], [2.42, 5.132, 5.737], [0.911, 1.338, 6.002], [9.968, 1.146, 5.233], [0.072, 1.031, 14.47], [7.34, 5.682, 9.178], [4.015, 5.354, 6.115], [6.361, 6.863, 8.693], [9.177, 10.267, 5.666], [8.284, 9.79, 10.753], [6.208, 9.062, 11.537], [8.077, 5.046, 7.836], [1.931, 4.717, 11.917], [5.221, 10.334, 11.242], [6.498, 4.676, 10.149], [9.893, 9.915, 10.526], [3.596, 1.637, 8.185], [8.21, 8.007, 12.303], [5.891, 0.744, 9.95], [10.351, 8.692, 9.607], [2.564, 2.678, 8.682], [4.184, 5.686, 7.724], [3.092, 8.307, 10.45], [8.884, 2.545, 7.948], [4.571, 6.675, 5.327], [6.017, 2.934, 6.09], [1.333, 4.062, 6.331], [9.457, 0.168, 15.51], [2.166, 7.598, 11.53], [7.416, 5.58, 12.472], [3.81, 9.713, 10.818], [9.097, 10.41, 7.306], [2.271, 3.141, 11.866], [2.568, 8.235, 5.346], [5.113, 0.756, 12.481], [8.727, 3.839, 6.975], [0.11, 10.19, 11.951], [6.241, 3.263, 12.389], [7.56, 3.459, 5.886], [8.624, 6.418, 11.762], [10.188, 4.301, 6.338], [8.131, 1.056, 15.349], [1.618, 2.688, 5.496], [0.97, 7.788, 8.699], [0.971, 6.336, 9.379], [0.883, 0.603, 13.044], [4.386, 8.223, 7.423], [1.16, 2.082, 12.41], [6.209, 0.022, 7.342], [9.923, 0.842, 9.725], [0.701, 8.116, 7.164], [10.209, 9.089, 5.146], [3.525, 3.031, 12.926], [6.687, 1.385, 16.039], [6.171, 10.5, 5.712], [0.667, 1.459, 7.602], [8.421, 6.403, 10.152], [4.737, 5.429, 12.188], [4.222, 7.243, 9.961], [5.818, 1.536, 5.251], [7.659, 10.104, 5.136], [1.819, 3.884, 7.852], [4.148, 8.184, 5.8], [5.887, 1.155, 8.452], [1.2, 8.951, 5.86], [4.926, 4.071, 5.698], [9.696, 1.158, 8.192], [5.078, 9.391, 5.211], [2.423, 2.798, 10.254], [6.118, 4.725, 11.787], [1.77, 10.483, 5.872], [5.759, 2.565, 7.661], [6.845, 7.881, 19.217], [4.367, 2.495, 22.439], [0.367, 9.499, 20.851], [6.761, 4.214, 19.16], [4.271, 7.813, 19.306], [5.518, 9.563, 18.707], [7.033, 7.745, 21.337], [1.562, 7.658, 19.24], [4.37, 5.994, 22.438], [3.224, 0.746, 22.861], [10.016, 2.733, 16.906], [5.666, 7.744, 22.809], [7.803, 4.11, 15.407], [0.369, 5.997, 20.851], [5.617, 9.498, 20.853], [5.035, 5.468, 14.882], [0.414, 4.245, 22.806], [8.143, 2.495, 21.048], [8.145, 5.996, 21.046], [6.951, 5.791, 15.14], [0.292, 4.116, 14.594], [9.553, 4.195, 19.03], [1.893, 9.297, 17.339], [5.788, 6.277, 18.765], [9.681, 5.508, 16.902], [1.204, 0.712, 19.119], [8.473, 4.246, 22.859], [0.127, 6.044, 18.634], [5.614, 2.496, 20.852], [3.225, 7.746, 22.86], [1.943, 2.31, 17.422], [8.935, 6.632, 14.562], [0.364, 2.494, 20.848], [9.619, 2.494, 22.436], [3.223, 4.246, 22.864], [1.559, 6.202, 17.067], [5.665, 4.244, 22.808], [9.622, 9.494, 22.439], [3.948, 0.152, 18.414], [9.618, 5.994, 22.436], [0.417, 0.746, 22.808], [3.058, 7.618, 17.756], [1.782, 4.246, 21.335], [2.895, 9.496, 21.049], [3.13, 4.096, 17.506], [5.618, 5.995, 20.851], [2.761, 3.851, 15.502], [2.534, 0.793, 15.666], [1.681, 4.255, 19.087], [8.476, 0.747, 22.863], [4.369, 9.496, 22.438], [7.032, 0.746, 21.338], [6.584, 0.784, 19.287], [0.289, 9.302, 18.607], [0.285, 5.927, 15.223], [9.619, 7.739, 18.548], [2.892, 2.496, 21.05], [2.896, 5.994, 21.049], [0.397, 2.667, 18.753], [5.665, 0.747, 22.81], [1.782, 0.745, 21.334], [3.449, 5.128, 13.816], [6.197, 10.406, 16.602], [8.144, 9.496, 21.055], [1.784, 7.745, 21.335], [4.454, 2.993, 18.25], [8.475, 7.743, 22.863], [0.416, 7.747, 22.807], [7.031, 4.245, 21.335], [4.049, 9.628, 14.78], [8.208, 4.115, 17.376], [1.064, 2.601, 15.549], [2.3, 8.64, 9.065], [10.154, 6.192, 12.063], [1.179, 6.185, 11.191], [4.913, 8.236, 17.015], [9.401, 9.36, 14.603], [5.97, 2.477, 18.936], [9.938, 10.382, 17.014], [5.465, 9.095, 15.607], [2.035, 6.385, 14.321], [2.515, 0.522, 17.538], [4.108, 5.785, 17.751], [8.294, 8.184, 14.162], [6.683, 8.091, 14.789], [7.54, 8.966, 11.493], [2.232, 10.374, 13.495], [5.197, 2.252, 13.309], [6.95, 2.392, 17.311], [2.976, 10.411, 14.683], [6.977, 5.857, 17.136], [5.645, 1.951, 14.956]]}, "structure_after_r2SCAN": {"cell_angstrom": [10.5, 10.5, 28.0], "elements": "Si O Si O O Si Si O Si O O O O Si O Si O O O O Si O Si O O Si Si Si O O O O Si O O Si O O O Si O O O Si O Si O O O O O O O Si Si O O O O O O O Si Si Si O Si O O Si O O O Hf O O O Hf Hf O Hf O O O O O O O O O O Hf O O O Hf O O O Hf O O O O O Hf O O O Hf O Hf O Hf Hf O Hf O O O O O Hf Hf O Hf Hf O O O Hf O Hf Hf O O Hf O O O Hf O Hf Hf O O Al O O Al O Al O Al O Al O B O Al O B O O", "tags": "00001100011011111111101000011110101011010100110101001100111000000000110012211121221212212221111111212211222122122122121112221111221221122122211111111111111111111111", "positions_angstrom": [[4.75, 7.036, 8.483], [2.42, 5.132, 5.737], [0.911, 1.338, 6.002], [9.968, 1.146, 5.233], [0.09, 1.044, 14.315], [7.35, 5.682, 9.154], [4.015, 5.354, 6.115], [6.361, 6.863, 8.693], [9.177, 10.267, 5.666], [8.235, 9.777, 10.622], [6.185, 8.966, 11.379], [8.077, 5.046, 7.836], [1.951, 4.658, 11.761], [5.222, 10.281, 11.215], [6.531, 4.617, 10.051], [9.852, 9.891, 10.471], [3.584, 1.592, 8.045], [8.243, 8.01, 12.161], [5.838, 0.736, 9.935], [10.32, 8.668, 9.564], [2.569, 2.622, 8.597], [4.184, 5.686, 7.724], [3.064, 8.334, 10.429], [8.884, 2.545, 7.948], [4.571, 6.675, 5.327], [6.017, 2.934, 6.09], [1.333, 4.062, 6.331], [9.471, 0.228, 15.355], [2.123, 7.601, 11.469], [7.385, 5.572, 12.376], [3.776, 9.738, 10.808], [9.097, 10.41, 7.306], [2.299, 3.09, 11.749], [2.568, 8.235, 5.346], [5.249, 0.667, 12.483], [8.727, 3.839, 6.975], [0.05, 10.145, 11.894], [6.28, 3.208, 12.25], [7.56, 3.459, 5.886], [8.637, 6.398, 11.722], [10.188, 4.301, 6.338], [8.148, 1.094, 15.078], [1.618, 2.688, 5.496], [0.97, 7.788, 8.699], [0.998, 6.321, 9.327], [0.88, 0.572, 12.922], [4.386, 8.223, 7.423], [1.173, 2.042, 12.274], [6.209, 0.022, 7.342], [9.923, 0.836, 9.715], [0.701, 8.116, 7.164], [10.209, 9.089, 5.146], [3.565, 2.956, 12.763], [6.737, 1.425, 15.837], [6.171, 10.5, 5.712], [0.667, 1.459, 7.602], [8.436, 6.394, 10.109], [4.72, 5.352, 11.969], [4.202, 7.283, 9.94], [5.818, 1.536, 5.251], [7.659, 10.104, 5.136], [1.819, 3.884, 7.852], [4.148, 8.184, 5.8], [5.887, 1.155, 8.452], [1.2, 8.951, 5.86], [4.926, 4.071, 5.698], [9.696, 1.158, 8.192], [5.078, 9.391, 5.211], [2.48, 2.697, 10.164], [6.126, 4.672, 11.667], [1.77, 10.483, 5.872], [5.759, 2.565, 7.661], [6.924, 7.937, 18.934], [4.462, 2.556, 22.164], [0.462, 9.56, 20.576], [6.845, 4.263, 18.888], [4.339, 7.87, 19.049], [5.602, 9.62, 18.456], [7.128, 7.806, 21.062], [1.636, 7.712, 18.966], [4.464, 6.055, 22.163], [3.319, 0.807, 22.586], [10.091, 2.797, 16.637], [5.761, 7.805, 22.534], [7.841, 4.149, 15.158], [0.464, 6.058, 20.576], [5.712, 9.559, 20.578], [5.069, 5.525, 14.652], [0.509, 4.306, 22.531], [8.238, 2.556, 20.773], [8.24, 6.056, 20.771], [6.992, 5.818, 14.893], [0.39, 4.166, 14.347], [9.631, 4.253, 18.769], [1.936, 9.356, 17.06], [5.844, 6.352, 18.501], [9.737, 5.564, 16.642], [1.314, 0.769, 18.848], [8.568, 4.306, 22.584], [0.199, 6.107, 18.372], [5.709, 2.557, 20.577], [3.32, 7.807, 22.585], [2.015, 2.36, 17.161], [8.966, 6.657, 14.309], [0.459, 2.555, 20.573], [9.713, 2.555, 22.161], [3.317, 4.307, 22.589], [1.606, 6.274, 16.777], [5.759, 4.305, 22.534], [9.716, 9.555, 22.164], [4.023, 0.185, 18.131], [9.713, 6.055, 22.161], [0.512, 0.807, 22.533], [3.118, 7.67, 17.501], [1.877, 4.306, 21.06], [2.99, 9.557, 20.774], [3.228, 4.121, 17.265], [5.712, 6.056, 20.576], [2.839, 3.888, 15.262], [2.595, 0.835, 15.412], [1.761, 4.31, 18.805], [8.57, 0.808, 22.588], [4.464, 9.557, 22.163], [7.127, 0.806, 21.063], [6.68, 0.837, 19.014], [0.362, 9.36, 18.376], [0.343, 5.974, 14.986], [9.702, 7.8, 18.256], [2.987, 2.557, 20.775], [2.991, 6.055, 20.774], [0.47, 2.726, 18.495], [5.76, 0.808, 22.535], [1.876, 0.806, 21.059], [3.468, 5.132, 13.655], [6.264, 10.432, 16.359], [8.239, 9.557, 20.78], [1.878, 7.806, 21.06], [4.56, 3.031, 17.978], [8.57, 7.804, 22.588], [0.511, 7.808, 22.532], [7.126, 4.306, 21.06], [4.065, 9.602, 14.572], [8.264, 4.179, 17.139], [1.118, 2.638, 15.31], [2.279, 8.681, 9.043], [10.166, 6.122, 11.976], [1.197, 6.15, 11.136], [4.995, 8.243, 16.771], [9.46, 9.37, 14.513], [6.067, 2.53, 18.693], [9.944, 10.508, 16.865], [5.511, 9.128, 15.382], [2.089, 6.433, 14.059], [2.576, 0.57, 17.294], [4.145, 5.833, 17.52], [8.345, 8.231, 14.024], [6.712, 8.148, 14.536], [7.52, 8.917, 11.351], [2.226, 10.315, 13.309], [5.22, 2.232, 13.189], [7.063, 2.423, 17.087], [3.004, 10.399, 14.476], [7.037, 5.903, 16.874], [5.641, 2.03, 14.839]]}, "run_times": ["melt and quench of 2 cells with the learned potential PET-MAD, 64 runs (164 atoms): 2,180 to 7,327 s each on 4 vCPUs (AMD EPYC, Intel Xeon).", "r²SCAN relaxation, 128 runs (164 atoms): 112 to 1,046 s each on 16 vCPUs (AMD EPYC, Intel Xeon).", "HSE06 single point, 4 runs (164 atoms): 366 to 703 s each on 16 vCPUs (AMD EPYC)."]}